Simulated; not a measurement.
{"formula": "KNbV2O8", "space_group": "Pnma", "property": "Bader charges", "method": {"name": "r²SCAN, with Bader's analysis of the density", "program": "our DFT code", "known_error": "In our tests on over 100 crystals, our DFT code's and VASP's mean charges of an element differed by 0.01 e in the median, and by about 0.3 e at most, in perchlorates, where our DFT code's match a calculation with all the electrons."}, "notes": ["Sites are numbered by element in the order of the structure's list, and are given only where an element's atoms differ by 0.05 e or more.", "A Bader charge is not an oxidation state: in a salt it's usually smaller, and in an alloy it also counts how the atoms share the space.", "Our own script averages the atoms' charges, and gives any maximum of the density on a bond between two like atoms of a non-metal or metalloid to those atoms.", "The remaining notes are on the crystal's structure and ground state.", "In a chromate or an alkali metal's vanadate, the gap in r²SCAN can be too wide, as four were by 15 to 23% in our tests."], "structure": {"cell": {"a": 15.12, "b": 5.585, "c": 8.62}, "sites": [["K", "4c", 0.1263, 0.25, 0.0488], ["Nb", "4c", 0.3793, 0.25, 0.1784], ["V", "4c", 0.2113, 0.25, 0.4769], ["V", "4c", 0.4757, 0.25, 0.7867], ["O", "4c", 0.1301, 0.25, 0.3571], ["O", "4c", 0.3105, 0.25, 0.3699], ["O", "4c", 0.3923, 0.25, 0.6706], ["O", "4c", 0.443, 0.25, 0.9788], ["O", "8d", 0.0425, 0.0019, 0.76], ["O", "8d", 0.2036, 0.5072, 0.5905]], "relaxed_in": "r²SCAN", "starting_structure": "a calculated one from the Materials Project"}, "values": {"mean_charges_e": {"K": 0.91, "Nb": 2.96, "V": 2.28, "O": -1.05}, "charges_of_unlike_sites_e": {"O1": -0.88, "O2": -1.12, "O3": -0.88, "O4": -1.07, "O5": -1.13, "O6": -1.11}, "mean_basin_volumes_Å3": {"K": 20.9, "Nb": 8.9, "V": 7.6, "O": 16.7}}, "ground_state": {"method": "r²SCAN", "program": "our DFT code", "energy_above_hull_meV_per_atom": 0, "magnetic_order": "none"}, "run_times": {"this_property": ["Our DFT code, r²SCAN single point with Bader charges (48 atoms, 60 k-points): 34 s on 16 vCPUs (AMD EPYC)."]}}